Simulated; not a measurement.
{"formula": "SrIn2O4", "space_group": "Pnma", "property": "thermal expansion", "method": {"name": "the quasi-harmonic approximation to first order (Grüneisen's relation), by finite displacements in r²SCAN", "program": "The DFT code for the forces and stresses, with our own scripts for the phonons and their sums", "known_error": "In our test of r²SCAN on 31 insulators without moments, mostly simple and all bonded in three dimensions, the mean coefficient near 300 K was typically 9% from the measured one, and nine in ten were within 20%, while the seven whose axes were compared, all uniaxial, were typically 1 × 10⁻⁶/K off along an axis and 4 at worst, which a crystal that expands more may exceed."}, "notes": ["The phonons are frozen waves at 2 special wavevectors, in supercells of up to 56 atoms, with the crystal pulled and pushed by up to 0.8%.", "The modes and the stiffness are kept as at 0 K, so above 300 K a real crystal's coefficient usually rises further than these do.", "The full quasi-harmonic approximation, which lets the crystal soften as it swells and here, as a simplification, takes each frequency as a straight line in the strain, tends to overshoot in insulators.", "The middle third of the modes may mix unlike ones, so its mean frequency may be that of none of them.", "The listed modes are at the volume of 0 K, and their Grüneisen parameters are for pressure from all sides. A single mode's is less sure than a group's, above all at a low frequency.", "Left out are defects, melting and other changes of phase, and any anharmonicity beyond the modes' shift with strain.", "A mean coefficient is over the directions, and at one temperature unless a range is named. The bulk moduli are Reuss's bound. Those at 0 and 300 K are the static lattice's at those temperatures' volumes, so they have only the softening that comes from swelling. The modes are grouped by frequency, and their Grüneisen parameters are weighted by heat capacity. Those, the thermal pressures and any compliances are at the volume of 0 K with zero-point motion, and the mean coefficient is the thermal pressure over three times the modulus there.", "Wavevectors q are in the reciprocal axes of the conventional cell.", "The remaining notes are on the crystal's structure and ground state.", "The gap in r²SCAN is typically 20 to 30% too narrow, by our tests."], "values": {"mean_linear_expansion_at_300_K_1e-6_per_K": 9.3, "expansion_by_axis_at_300_K_1e-6_per_K": {"a": 12.2, "b": 8.1, "c": 7.5}, "thermal_pressure_by_axis_at_300_K_MPa_per_K": {"a": 4.1, "b": 4.0, "c": 3.8}, "compliances_at_0_K_per_TPa": {"S11": 5.7, "S22": 4.42, "S33": 5.44, "S12": -1.01, "S13": -1.81, "S23": -1.43}, "mean_linear_expansion_by_temperature_1e-6_per_K": {"100 K": 4.3, "200 K": 7.7, "300 K": 9.3, "400 K": 10.0, "500 K": 10.4, "700 K": 10.7, "1000 K": 10.9, "1300 K": 11.0}, "mean_linear_expansion_from_300_to_1000_K_1e-6_per_K": 10.5, "fully_quasi_harmonic_expansion_at_300_K_1e-6_per_K": 9.7, "mean_gruneisen_parameter_at_300_K": 1.54, "mean_frequency_by_third_of_the_modes_cm-1": {"lowest": 125, "middle": 285, "highest": 468}, "gruneisen_parameter_by_third_of_the_modes": {"lowest": 1.5, "middle": 1.6, "highest": 1.4}, "part_of_mean_expansion_by_third_of_the_modes_1e-6_per_K": {"lowest": 3.6, "middle": 3.4, "highest": 2.3}, "thermal_pressure_at_300_K_MPa_per_K": 4.0, "zero_point_swelling_percent_of_volume": 0.68, "volume_at_300_K_Å3_per_atom": 13.45, "density_at_300_K_g_per_cm3": 6.73, "static_bulk_modulus_GPa": 146, "bulk_modulus_at_0_K_GPa": 142, "bulk_modulus_at_300_K_GPa": 139, "heat_capacity_at_constant_pressure_at_300_K_J_per_K_mol_atoms": 21.0, "specific_heat_at_300_K_J_per_g_K": 0.385, "calculated_wavevectors": [{"at": "q = (0, 0, 1/2)", "percent_of_zone": 50.0, "modes_as_cm-1_and_gruneisen_parameter": [[44, 1.9], [44, 1.9], [44, 0.9], [44, 0.9], [84, 1.5], [84, 1.5], [86, 1.7], [86, 1.7], [99, 2.6], [99, 2.6], [100, 1.3], [100, 1.3], [102, 1.4], [102, 1.4], [103, 1.7], [103, 1.7], [108, 2.0], [108, 2.0], [111, 0.6], [111, 0.6], [121, 1.0], [121, 1.0], [146, 1.7], [146, 1.7], [161, 1.9], [161, 1.9], [179, 2.43], [179, 2.43], [190, 1.58], [190, 1.58], [202, 1.5], [202, 1.5], [215, 1.49], [215, 1.49], [219, 1.56], [219, 1.56], [237, 1.83], [237, 1.83], [249, 1.07], [249, 1.07], [294, 2.17], [294, 2.17], [305, 1.53], [305, 1.53], [310, 2.28], [310, 2.28], [317, 2.36], [317, 2.36], [326, 2.27], [326, 2.27], [329, 1.43], [329, 1.43], [350, 1.59], [350, 1.59], [352, 1.64], [352, 1.64], [371, 1.61], [371, 1.61], [372, 1.63], [372, 1.63], [385, 1.64], [385, 1.64], [407, 1.36], [407, 1.36], [412, 1.49], [412, 1.49], [419, 1.51], [419, 1.51], [428, 1.78], [428, 1.78], [470, 1.1], [470, 1.1], [484, 1.06], [484, 1.06], [523, 1.2], [523, 1.2], [536, 1.3], [536, 1.3], [549, 1.12], [549, 1.12], [585, 1.38], [585, 1.38], [600, 1.33], [600, 1.33]]}, {"at": "q = (0, 1/2, 1/2)", "percent_of_zone": 50.0, "modes_as_cm-1_and_gruneisen_parameter": [[105, 2.9], [105, 2.9], [107, 2.5], [107, 2.5], [112, 2.3], [112, 2.3], [113, 2.2], [113, 2.2], [136, 0.6], [136, 0.6], [138, 0.8], [138, 0.8], [141, 0.9], [141, 0.9], [144, 0.8], [144, 0.8], [151, 1.1], [151, 1.1], [155, 1.1], [155, 1.1], [168, 1.3], [168, 1.3], [170, 1.12], [170, 1.12], [192, 0.96], [192, 0.96], [207, 1.28], [207, 1.28], [220, 1.17], [220, 1.17], [223, 1.65], [223, 1.65], [237, 1.56], [237, 1.56], [239, 1.37], [239, 1.37], [243, 1.25], [243, 1.25], [245, 1.26], [245, 1.26], [280, 1.74], [280, 1.74], [281, 1.66], [281, 1.66], [328, 1.61], [328, 1.61], [332, 1.72], [332, 1.72], [346, 1.92], [346, 1.92], [352, 1.52], [352, 1.52], [367, 1.82], [367, 1.82], [369, 1.66], [369, 1.66], [379, 1.69], [379, 1.69], [389, 1.62], [389, 1.62], [412, 1.82], [412, 1.82], [415, 1.64], [415, 1.64], [451, 1.43], [451, 1.43], [458, 1.6], [458, 1.6], [468, 1.23], [468, 1.23], [475, 1.34], [475, 1.34], [488, 1.28], [488, 1.28], [495, 1.27], [495, 1.27], [520, 1.1], [520, 1.1], [532, 1.27], [532, 1.27], [541, 1.4], [541, 1.4], [545, 1.42], [545, 1.42]]}]}, "measured": ["Measured: volume 13.10 Å³/atom (diffraction)."], "structure": {"cell": {"a": 9.85, "b": 3.276, "c": 11.531}, "sites": [["Sr", "4c", 0.2442, 0.25, 0.1526], ["In", "4c", 0.0695, 0.25, 0.3887], ["In", "4c", 0.0812, 0.25, 0.8939], ["O", "4c", 0.0805, 0.25, 0.5745], ["O", "4c", 0.2933, 0.25, 0.8334], ["O", "4c", 0.3792, 0.25, 0.5211], ["O", "4c", 0.4773, 0.25, 0.2828]], "relaxed_in": "r²SCAN", "starting_structure": "a measured one from the Crystallography Open Database"}, "ground_state": {"method": "r²SCAN", "program": "dft", "energy_above_hull_meV_per_atom": 0, "magnetic_order": "none"}, "notes_on_the_results": {"notes": ["As a check, a set that samples the zone more coarsely (one special wavevector, in a supercell of 56 atoms) gives a mean coefficient of 8.9 × 10⁻⁶/K and a mean Grüneisen parameter of 1.48, both at 300 K. Along an axis the two sets' coefficients differ by up to 1.1 × 10⁻⁶/K. Both sets were chosen by the learned potentials PET-OMAD and PET-MAD, which give 15.3 and 9.2 × 10⁻⁶/K for the mean coefficient at 300 K, on structures that the potentials relaxed and DFT didn't.", "In the coarser set of wavevectors, the Grüneisen parameters of the groups of modes differ by up to 0.10, and their mean frequencies by up to 16%.", "No mode at these wavevectors has a negative Grüneisen parameter.", "In DFT the crystal has no imaginary mode at the wavevectors that were calculated for these numbers, near the volume that zero-point motion gives it. It is stable throughout the zone in the learned potentials PET-OMAD, PET-MAD and PET-OMat, on structures that the potentials relaxed and DFT didn't.", "A separate calculation of its harmonic spectrum, by frozen waves, found no imaginary mode at its own wavevectors."]}, "run_times": {"this_property": ["The learned potential PET-OMAD, relaxation, and quasi-harmonic phonons in supercells (28-atom unit cell): 9.2 min on 4 vCPUs (AMD EPYC).", "The learned potential PET-MAD, relaxation, and quasi-harmonic phonons in supercells (28-atom unit cell): 11 min on 4 vCPUs (AMD EPYC).", "The learned potential PET-OMat, relaxation, and quasi-harmonic phonons in supercells (28-atom unit cell): 9.9 min on 4 vCPUs (AMD EPYC).", "r²SCAN single point, 44 runs (28 atoms, 56 k-points): 18 to 36 s each on 4 vCPUs (Intel Xeon), summing to 18 min.", "r²SCAN single point, 216 runs (56 atoms, 24 k-points): 20 to 73 s each on 16 vCPUs (Intel Xeon), summing to 2.0 h.", "Together these used 35 vCPU-hours."]}}